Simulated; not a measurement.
{"material": "amorphous SiO₂/largely crystalline HfO₂ with an oxide layer of 50% Al and 50% Mg, at 3.6×10¹⁴ cations/cm²", "family": "thinner and thicker dipole layers between amorphous silica and largely crystalline hafnia", "design": {"dopant": "Mg", "codopant": "Al", "share": 50, "cations": 4}, "added_cations_1e14_per_cm2": {"Al": 1.81, "Mg": 1.81}, "method": "Learned potentials made this structure. NEP89 quenched the two films, and PET-MAD relaxed them, and then, with every mass set to 25 u, melted the middle of the stack at 5000 K, held it at 3200 K for 4.5 ps, cooled it to 1400 K in 9 ps and then to 100 K, and relaxed it. r²SCAN at 500 eV (PAW, Γ point, dipole correction) then relaxed it for up to 12 steps, towards 0.12 eV/Å. Atoms tagged 0 stayed where the potentials put them, and those tagged 2 moved as one body. The undoped stacks' and crystalline oxides' values were calculated beforehand in the DFT code, with the same PAW files. A threshold shift is the vacuum step of a blank, which is the same stack with a layer of HfO₂, less this stack's. The blank's layer has as many cations as this one. What HSE06 adds to the blank is taken from a blank with eight. No cell was tested for whether bonds still join the silica to the hafnia.", "check_against_measurements": "At this dose the method failed its check. With La, Al and Y, mean shifts from the blank were 0.165 V off, where predicting no shift gives 0.166, though the three came out in the measured order. From the stack with no layer, which wasn't the check's zero, they were 0.05 V off. The measured values were interpolated or scaled from other doses, and the other elements and quantities are unchecked at this one. Measured with Al alone, in other stacks: +40 mV for each 10¹⁴/cm² (Suarez-Segovia et al., IEEE Electron Device Letters), and +0.12 V for 0.56 nm of its oxide (Zheng et al., IEEE Transactions on Electron Devices, 2022). Measured with Mg alone, in other stacks: −0.2 V (Ritzenthaler et al., ICICDT 2015) and −0.5 V (Sato et al., VLSI Symposium 2008), both at unknown doses.", "limits": "There is no silicon channel, gate metal or fixed charge, and the layer was put at the interface by hand. The potentials have no explicit long-range electrostatics. PET-MAD's energies favour large dipoles more than r²SCAN's do, so it probably exaggerates differences between layers. The slab's free faces can set its gap. The melt's height is fixed by an assumed volume for each oxide, which the added thickness mostly repeats.", "note": "This is one small glass. Its step scatters from glass to glass by 0.6 to 1.2 V, depending on the layer, so only the mean of many is a prediction. A state's shares are as the DFT code divides it among the atoms, and another division would give other shares.", "zero_of_the_shifts": "The blank only adds HfO₂ to HfO₂, which should shift nothing, yet its vacuum step lies 0.21 ± 0.05 V from that of the stack with no layer, for an unknown cause. So the zero of these shifts is unsure by about that much, and those from the blank were mostly more negative than the measured ones. This layer's mean shift is negative from the blank and positive from the stack with no layer, so the calculation doesn't show which way it moves a threshold.", "threshold_shift_of_all_cells_V": {"mean": -0.054, "standard_error": 0.075, "cells": 126, "mean_from_the_stack_with_no_layer": 0.156}, "r2SCAN": {"vacuum_step_hafnia_less_silica_eV": -0.6, "slab_gap_eV": 4.616, "highest_filled_state_shares": {"O": 0.95, "Si": 0.01, "Hf": 0.04, "Al": 0.0, "Mg": 0.0}, "lowest_empty_state_shares": {"O": 0.38, "Si": 0.0, "Hf": 0.62, "Al": 0.0, "Mg": 0.0}, "threshold_shift_V": -0.323, "largest_force_left_eV_per_angstrom": 0.079, "dopants": {"Al": {"effective_coordination_number": 3.91, "oxygen_bond_angstrom": 1.783, "share_of_its_oxygens_on_Si": 0.75, "share_of_its_oxygens_on_Hf": 0.25}, "Mg": {"effective_coordination_number": 4.12, "oxygen_bond_angstrom": 2.065, "share_of_its_oxygens_on_Si": 0.78, "share_of_its_oxygens_on_Hf": 0.67}}, "Si_O_Si_bridges": 40, "oxygens_on_one_Si": 16, "O_O_bonds": 0}, "structure_from_the_learned_potentials": {"cell_angstrom": [10.5, 10.5, 28.0], "elements": "O O Si Si Si O O O Si O O Si O O Si O Si O Si Si O O O O O Si O Si O O O O Si O Si Si O O Si O O O O Si O O O O O O Si O O Si O O O O O O Si O Si O Si Si O O O Si Si O O O O O O O Hf O O Hf O Hf O Hf Hf O Hf O Hf Hf O O Hf O O O Hf O O O O O O Hf O O Hf O O Hf O O Hf O Hf O Hf O Hf Hf Hf O Hf O Hf O O O Hf O O O O O O O O O Hf O O Hf O O O O Al Mg O Al Mg", "tags": "111000111001100110111010000111100000001000100111101011110011111010111000221111211121221112211211222122211221112111112111122122111212121122111112111111111", "positions_angstrom": [[3.865, 1.012, 10.412], [8.314, 8.951, 10.795], [1.114, 6.56, 11.37], [5.177, 0.056, 7.151], [10.236, 8.836, 7.537], [8.065, 0.122, 8.85], [6.802, 4.515, 12.447], [1.926, 9.847, 10.601], [5.077, 10.407, 10.265], [1.141, 4.42, 7.93], [4.697, 5.555, 5.97], [0.776, 4.197, 13.391], [0.558, 8.089, 14.213], [2.021, 5.082, 5.565], [1.091, 3.98, 6.364], [2.397, 7.508, 11.902], [4.252, 9.664, 14.314], [6.965, 6.523, 7.113], [9.084, 10.101, 9.978], [4.854, 4.678, 9.788], [1.23, 6.35, 9.779], [5.476, 10.496, 8.714], [8.266, 6.679, 9.566], [4.266, 1.364, 6.752], [8.49, 2.088, 7.121], [3.159, 6.142, 6.096], [2.283, 10.496, 5.78], [2.293, 0.875, 9.992], [1.374, 5.212, 12.224], [9.4, 0.731, 11.09], [5.331, 5.911, 10.79], [9.384, 10.019, 6.741], [2.674, 8.983, 6.294], [4.204, 9.258, 6.871], [2.622, 1.268, 6.764], [8.585, 3.684, 6.777], [8.774, 4.814, 7.958], [2.877, 6.382, 7.683], [3.502, 3.468, 14.328], [6.706, 0.15, 6.544], [2.934, 7.616, 5.412], [1.292, 8.655, 7.125], [0.466, 0.287, 13.414], [8.154, 0.487, 7.272], [1.854, 2.555, 6.185], [10.128, 7.135, 11.55], [3.244, 4.709, 9.617], [5.736, 10.128, 13.985], [5.37, 3.345, 10.566], [9.471, 7.399, 7.344], [5.776, 3.234, 12.124], [7.084, 4.106, 6.186], [7.592, 6.898, 12.06], [10.208, 9.5, 14.084], [4.36, 8.952, 10.663], [5.456, 6.512, 13.425], [10.009, 3.853, 5.931], [5.543, 4.683, 8.334], [3.312, 9.661, 12.98], [7.334, 8.346, 15.5], [8.639, 7.41, 10.957], [6.29, 0.103, 11.26], [2.986, 9.039, 11.517], [2.164, 1.002, 8.324], [6.267, 6.025, 12.123], [2.068, 5.464, 8.746], [0.339, 5.201, 14.574], [1.373, 1.848, 10.868], [9.464, 3.317, 16.833], [8.352, 6.4, 7.976], [6.032, 5.204, 6.86], [10.206, 9.215, 9.117], [9.242, 3.31, 20.944], [1.736, 10.17, 20.325], [9.862, 1.732, 19.135], [9.813, 6.735, 16.664], [10.105, 3.155, 12.874], [1.919, 6.928, 16.541], [3.179, 8.571, 20.773], [8.324, 1.519, 14.461], [7.608, 4.475, 18.9], [8.528, 8.718, 17.112], [9.821, 8.654, 22.588], [5.802, 3.729, 19.623], [1.767, 1.576, 22.25], [2.948, 1.534, 20.587], [7.318, 0.2, 12.988], [4.937, 5.738, 19.724], [9.317, 1.305, 16.157], [3.996, 3.352, 20.739], [8.554, 1.391, 20.739], [0.504, 0.038, 18.655], [7.391, 8.934, 18.892], [6.678, 4.726, 21.484], [5.769, 10.409, 19.558], [7.364, 6.781, 17.394], [9.633, 7.004, 20.702], [7.08, 7.717, 22.515], [5.804, 6.59, 21.563], [3.963, 2.51, 15.511], [9.747, 10.145, 20.448], [1.372, 3.526, 20.45], [1.848, 8.622, 22.403], [6.684, 1.893, 19.881], [4.151, 8.105, 14.907], [0.494, 6.897, 22.163], [1.59, 6.786, 20.465], [1.945, 1.708, 18.892], [5.881, 7.34, 18.634], [2.396, 5.254, 18.688], [1.76, 5.001, 22.473], [3.014, 1.408, 17.04], [10.37, 8.615, 18.296], [4.374, 1.141, 18.585], [8.573, 5.091, 17.18], [3.614, 10.372, 15.63], [8.587, 5.214, 20.704], [7.507, 5.088, 15.369], [0.579, 3.222, 18.355], [4.45, 3.41, 13.013], [0.948, 6.849, 18.442], [2.891, 5.147, 20.764], [0.379, 3.359, 22.144], [4.802, 6.613, 16.918], [8.25, 8.514, 21.11], [9.763, 1.394, 22.431], [3.406, 8.583, 16.92], [10.176, 5.149, 18.731], [6.814, 2.173, 12.659], [7.247, 10.307, 21.107], [3.528, 4.846, 17.058], [9.783, 5.184, 22.484], [2.186, 10.014, 17.548], [5.264, 8.362, 20.326], [7.302, 6.818, 20.145], [2.858, 7.946, 18.839], [3.809, 6.737, 21.825], [4.175, 10.495, 21.011], [8.367, 0.236, 17.452], [5.094, 9.115, 17.866], [6.305, 6.746, 15.418], [3.517, 5.036, 14.894], [4.96, 3.826, 17.834], [0.555, 10.244, 22.037], [8.775, 9.392, 13.338], [0.676, 1.342, 16.918], [9.834, 9.793, 15.673], [1.985, 3.2, 13.806], [0.172, 1.457, 12.104], [3.496, 6.665, 13.69], [2.104, 3.394, 16.993], [0.508, 6.769, 15.357], [8.128, 3.374, 13.713]]}, "structure_after_r2SCAN": {"cell_angstrom": [10.5, 10.5, 28.0], "elements": "O O Si Si Si O O O Si O O Si O O Si O Si O Si Si O O O O O Si O Si O O O O Si O Si Si O O Si O O O O Si O O O O O O Si O O Si O O O O O O Si O Si O Si Si O O O Si Si O O O O O O O Hf O O Hf O Hf O Hf Hf O Hf O Hf Hf O O Hf O O O Hf O O O O O O Hf O O Hf O O Hf O O Hf O Hf O Hf O Hf Hf Hf O Hf O Hf O O O Hf O O O O O O O O O Hf O O Hf O O O O Al Mg O Al Mg", "tags": "111000111001100110111010000111100000001000100111101011110011111010111000221111211121221112211211222122211221112111112111122122111212121122111112111111111", "positions_angstrom": [[3.793, 0.926, 10.424], [8.221, 8.893, 10.702], [0.988, 6.529, 11.297], [5.177, 0.056, 7.151], [10.236, 8.836, 7.537], [8.065, 0.122, 8.85], [6.642, 4.437, 12.385], [1.816, 9.804, 10.513], [4.976, 10.303, 10.225], [1.141, 4.42, 7.93], [4.697, 5.555, 5.97], [0.576, 4.121, 13.229], [0.352, 8.028, 14.123], [2.021, 5.082, 5.565], [1.091, 3.98, 6.364], [2.269, 7.462, 11.845], [4.034, 9.606, 14.218], [6.965, 6.523, 7.113], [9.05, 10.051, 9.968], [4.803, 4.641, 9.743], [1.169, 6.365, 9.712], [5.476, 10.496, 8.714], [8.195, 6.618, 9.558], [4.266, 1.364, 6.752], [8.49, 2.088, 7.121], [3.159, 6.142, 6.096], [2.283, 10.496, 5.78], [2.223, 0.842, 9.984], [1.231, 5.152, 12.104], [9.34, 0.662, 11.078], [5.264, 5.884, 10.708], [9.384, 10.019, 6.741], [2.674, 8.983, 6.294], [4.204, 9.258, 6.871], [2.622, 1.268, 6.764], [8.585, 3.684, 6.777], [8.774, 4.814, 7.958], [2.877, 6.382, 7.683], [3.285, 3.352, 14.159], [6.706, 0.15, 6.544], [2.934, 7.616, 5.412], [1.292, 8.655, 7.125], [0.292, 0.232, 13.411], [8.154, 0.487, 7.272], [1.854, 2.555, 6.185], [10.016, 7.1, 11.514], [3.193, 4.678, 9.614], [5.522, 10.123, 14.004], [5.277, 3.278, 10.468], [9.471, 7.399, 7.344], [5.638, 3.144, 12.028], [7.084, 4.106, 6.186], [7.478, 6.828, 12.039], [10.003, 9.435, 14.013], [4.217, 8.846, 10.525], [5.251, 6.434, 13.301], [10.009, 3.853, 5.931], [5.543, 4.683, 8.334], [3.18, 9.663, 12.837], [7.042, 8.21, 15.326], [8.522, 7.366, 10.944], [6.159, -0.099, 11.259], [2.864, 8.978, 11.41], [2.164, 1.002, 8.324], [6.15, 5.957, 12.061], [2.068, 5.464, 8.746], [0.062, 5.106, 14.389], [1.3, 1.799, 10.865], [9.111, 3.207, 16.672], [8.352, 6.4, 7.976], [6.032, 5.204, 6.86], [10.206, 9.215, 9.117], [8.834, 3.166, 20.757], [1.329, 10.026, 20.138], [9.506, 1.616, 18.956], [9.473, 6.598, 16.468], [9.913, 3.081, 12.723], [1.598, 6.766, 16.372], [2.771, 8.427, 20.586], [8.093, 1.443, 14.354], [7.2, 4.328, 18.71], [8.185, 8.566, 16.975], [9.413, 8.51, 22.401], [5.396, 3.575, 19.444], [1.359, 1.431, 22.063], [2.54, 1.39, 20.4], [7.124, 0.113, 12.98], [4.528, 5.598, 19.543], [8.972, 1.198, 16.088], [3.588, 3.208, 20.552], [8.146, 1.247, 20.552], [0.111, -0.104, 18.469], [6.982, 8.788, 18.713], [6.27, 4.582, 21.297], [5.366, 10.264, 19.385], [7.007, 6.652, 17.239], [9.225, 6.86, 20.515], [6.672, 7.573, 22.328], [5.396, 6.446, 21.376], [3.674, 2.394, 15.36], [9.34, 10.001, 20.261], [0.964, 3.382, 20.263], [1.44, 8.478, 22.216], [6.29, 1.748, 19.681], [3.91, 8.028, 14.749], [0.086, 6.753, 21.976], [1.183, 6.642, 20.278], [1.563, 1.579, 18.7], [5.48, 7.194, 18.464], [1.983, 5.085, 18.499], [1.352, 4.857, 22.286], [2.649, 1.29, 16.861], [10.005, 8.45, 18.154], [3.985, 1.02, 18.423], [8.212, 4.962, 17.031], [3.281, 10.266, 15.492], [8.179, 5.07, 20.517], [7.192, 4.964, 15.209], [0.231, 3.111, 18.182], [4.291, 3.282, 12.891], [0.576, 6.7, 18.267], [2.483, 5.003, 20.577], [-0.029, 3.215, 21.957], [4.436, 6.483, 16.75], [7.842, 8.369, 20.923], [9.355, 1.25, 22.244], [3.028, 8.466, 16.746], [9.775, 5.029, 18.567], [6.689, 2.074, 12.493], [6.839, 10.163, 20.92], [3.144, 4.736, 16.867], [9.376, 5.04, 22.298], [1.801, 9.89, 17.362], [4.856, 8.218, 20.139], [6.892, 6.678, 19.962], [2.477, 7.804, 18.652], [3.401, 6.593, 21.638], [3.767, 10.35, 20.824], [8.086, 0.065, 17.38], [4.703, 8.982, 17.692], [5.99, 6.628, 15.3], [3.274, 4.927, 14.701], [4.558, 3.712, 17.657], [0.147, 10.1, 21.85], [8.6, 9.306, 13.222], [0.332, 1.241, 16.735], [9.526, 9.676, 15.582], [1.775, 3.101, 13.608], [0.071, 1.404, 12.086], [3.289, 6.569, 13.539], [1.743, 3.268, 16.782], [0.199, 6.66, 15.193], [7.958, 3.306, 13.608]]}, "run_times": ["melt and quench of 2 cells with the learned potential PET-MAD, 64 runs (153 atoms): 1,910 to 5,342 s each on 4 vCPUs (AMD EPYC, Intel Xeon).", "r²SCAN relaxation, 128 runs (153 atoms): 105 to 599 s each on 16 vCPUs (AMD EPYC, Intel Xeon).", "HSE06 single point, 3 runs (153 atoms): 315 to 392 s each on 16 vCPUs (AMD EPYC)."]}